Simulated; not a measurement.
{"formula": "Y2Ir3Si5", "space_group": "Ibam", "property": "electric field gradients and quadrupole couplings", "method": {"name": "r²SCAN", "program": "dft", "known_error": "These runs use's own PAW data, which differ from the ground state's."}, "notes": ["The gradients are for atoms at rest. Vzz is the tensor's principal value of largest size. A coupling is the size of eQVzz/h, for the isotope's tabulated quadrupole moment Q (Stone, IAEA, INDC(NDS)-0833, 2021). A site's number counts its element's sites in the structure's order.", "Spin–orbit coupling is left out, which can move the gradients at and beside Ir. In our tests it moved some heavy elements' by next to nothing, and Bi's in Bi₂Se₃ by over half."], "caution": "Some of these results are doubtful; see the notes after them.", "values": {"sites": {"Y": {"Vzz_1e21_V_per_m2": 3.88, "asymmetry": 0.66}, "Ir1": {"Vzz_1e21_V_per_m2": -17.8, "asymmetry": 0.59, "Vzz_axis": "along a", "isotope": "191Ir", "quadrupole_coupling_size_MHz": 352, "highest_NQR_line_MHz": 186}, "Ir2": {"Vzz_1e21_V_per_m2": -8.57, "asymmetry": 0.25, "Vzz_axis": "at 51° to its shortest bond (to Si)", "isotope": "191Ir", "quadrupole_coupling_size_MHz": 169, "highest_NQR_line_MHz": 85.4}, "Si1": {"Vzz_1e21_V_per_m2": 2.32, "asymmetry": 0.15}, "Si2": {"Vzz_1e21_V_per_m2": 3.18, "asymmetry": 0.78}, "Si3": {"Vzz_1e21_V_per_m2": -3.67, "asymmetry": 0.52}}}, "structure": {"cell": {"a": 9.944, "b": 11.415, "c": 5.815}, "sites": [["Y", "8j", 0.2292, 0.3695, 0], ["Ir", "4a", 0, 0, 0.25], ["Ir", "8j", 0.1146, 0.6395, 0], ["Si", "4b", 0.5, 0, 0.25], ["Si", "8g", 0, 0.2268, 0.25], ["Si", "8j", 0.1548, 0.1061, 0]], "relaxed_in": "r²SCAN", "starting_structure": "a guess, made by putting other elements into another crystal's structure, and relaxing or resizing it with learned potentials"}, "ground_state": {"method": "r²SCAN", "program": "dft", "energy_above_hull_meV_per_atom": 0, "magnetic_order": "none"}, "notes_on_the_results": {"notes": ["By Löwdin's projections in the DFT code, Ir1's d orbitals hold 8.08 electrons, and dxy + dx²−y² − (dxz + dyz)/2 − dz² is −0.13, with z along the axis of Vzz; Ir2's d orbitals hold 8.14 electrons, and dxy + dx²−y² − (dxz + dyz)/2 − dz² is +0.07, with z along the axis of Vzz. These counts move charge from anions to cations, so they compare only between sites with like neighbours, and to about 0.03 electron. A positive imbalance makes Vzz more positive, but uneven p orbitals, which aren't counted, often outweigh it.", "The gradient at Ir1 and Ir2 is less sure than the known error says.", "At Y, Si1, Si2 and Si3, a coarser mesh of k-points may change the gradient by up to a quarter, or by 0.04 × 10²¹ V/m² where it is small.", "The remaining notes are on the crystal's structure and ground state.", "The crystal's relaxation began in space group C2/c with 20 atoms in the primitive cell, and ended within 0.03 Å of the higher symmetry of space group Ibam."]}, "run_times": {"this_property": ["r²SCAN single point with electric field gradients (20 atoms, 576 k-points): 1.9 min on 16 vCPUs (Intel Xeon).", "r²SCAN single point with electric field gradients on a coarser k-mesh as a check (20 atoms, 288 k-points): 94 s on 4 vCPUs (Intel Xeon).", "r²SCAN single point (20 atoms, 288 k-points): 16 s on 16 vCPUs (AMD EPYC).", "Together these used 40 vCPU-minutes."]}}